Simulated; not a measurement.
{"formula": "C12H12CoS", "space_group": "C2", "property": "orbital make-up of the electronic states", "method": {"name": "r²SCAN+rVV10, with Löwdin's projections of the states", "program": "our DFT code", "known_error": "In our tests on 61 crystals, our DFT code and VASP agreed within 0.05 eV on a centre and 1 point on a share nine times in ten, but another choice of orbitals often changes a share by 10 to 60% of itself, and typically moves a centre by 0.1 eV, or by 0.3 for an early metal's d and 0.7 for a metal's p."}, "notes": ["Our DFT code projects the states on free atoms' orbitals, made orthogonal by Löwdin's method, and our own script averages over energy, so counts and shares are approximate.", "A shell's centre is the mean energy of the middle 80% of its filled states, over all its element's atoms, and its marks are the means around their 10% and 90% points. Its count includes its share of the bonds, so a formally empty shell has one too.", "Energies are from the valence-band top, and states are counted down to −12 eV, or −17 for C 2p and S 3p. A shell may have gaps between its marks, so its centre is a mean and needn't be a level. Weight in a distant band can pull a mark far out, and the centre too.", "The shares of the highest filled and the lowest empty state are means over any states that are degenerate with them. Those within 0.3 eV can differ, since a flatter band nearby can outweigh that state.", "The rest of the states lies in shells that aren't named, such as most elements' outer s, or in no orbital, as between the atoms. Most metals' empty p shells aren't projected on, so their neighbours' counts and shares take in part of that weight."], "caution": "The crystal's structure or ground state is in some doubt; see the notes after the results.", "structure": {"cell": {"a": 16.282, "b": 5.898, "c": 11.694, "beta": 117.72}, "sites": [["Co", "4c", 0.0453, 0.0092, 0.4432], ["C", "4c", 0.041, 0.1405, 0.2792], ["C", "4c", 0.0524, 0.3199, 0.3673], ["C", "4c", 0.0643, 0.6595, 0.9221], ["C", "4c", 0.1175, 0.9872, 0.3385], ["C", "4c", 0.1344, 0.275, 0.4835], ["C", "4c", 0.1743, 0.0701, 0.4656], ["C", "4c", 0.1845, 0.9385, 0.7491], ["C", "4c", 0.1899, 0.1536, 0.802], ["C", "4c", 0.1503, 0.5829, 0.0383], ["C", "4c", 0.1559, 0.3711, 0.0943], ["C", "4c", 0.2625, 0.7984, 0.8013], ["C", "4c", 0.2714, 0.223, 0.9075], ["H", "4c", 0.0176, 0.1212, 0.8155], ["H", "4c", 0.0062, 0.4614, 0.3513], ["H", "4c", 0.0078, 0.5378, 0.8938], ["H", "4c", 0.0402, 0.8218, -0.0596], ["H", "4c", 0.1286, 0.8344, 0.2965], ["H", "4c", 0.0775, 0.6858, 0.8396], ["H", "4c", 0.1306, 0.2662, 0.76], ["H", "4c", 0.0959, 0.2595, 0.0553], ["H", "4c", 0.1609, 0.376, 0.5703], ["H", "4c", 0.2354, 0.9874, 0.5387], ["H", "4c", 0.2592, 0.6322, 0.7598], ["H", "4c", 0.2743, 0.3886, 0.9499], ["S", "4c", 0.083, 0.8204, 0.6196]], "relaxed_in": "r²SCAN+rVV10", "starting_structure": "a measured one from the Crystallography Open Database"}, "values": {"filled_shells": {"Co 3d": {"electrons_per_atom": 7.7, "centre_eV": -1.58, "lower_mark_eV": -4.2, "upper_mark_eV": -0.3}, "C 2p": {"electrons_per_atom": 3.1, "centre_eV": null, "lower_mark_eV": null, "upper_mark_eV": -2.6}, "H 1s": {"electrons_per_atom": 0.7, "centre_eV": -7.15, "lower_mark_eV": -10.5, "upper_mark_eV": -4.8}, "S 3p": {"electrons_per_atom": 4.3, "centre_eV": -4.27, "lower_mark_eV": -8.1, "upper_mark_eV": -1.9}}, "shares_within_0.3_eV_of_the_valence_band_top_percent": {"Co 3d": 54, "C 2p": 28, "S 3p": 11, "H 1s": 1, "the rest": 7}, "shares_within_0.3_eV_of_the_conduction_band_bottom_percent": {"Co 3d": 51, "C 2p": 34, "S 3p": 11, "H 1s": 1, "the rest": 3}, "shares_of_the_highest_filled_state_percent": {"Co 3d": 51, "C 2p": 30, "S 3p": 12, "H 1s": 1, "the rest": 7}, "shares_of_the_lowest_empty_state_percent": {"Co 3d": 45, "C 2p": 36, "S 3p": 14, "H 1s": 1, "the rest": 4}}, "ground_state": {"method": "r²SCAN+rVV10", "program": "our DFT code", "energy_above_hull_meV_per_atom": 180, "magnetic_order": "none"}, "notes_on_the_results": {"notes": ["Part of C 2p lies far down, among the s bands, which pull its lower mark down to −12.1 eV, and can pull its centre too, which comes out at −6.42 eV, so neither is given as a value.", "The remaining notes are on the crystal's structure and ground state.", "The crystal's relaxation moved far from the starting structure.", "Its volume ends 6% smaller and its cell's a ends 6% shorter than in the measured structure from which it began. The calculation leaves out thermal and zero-point expansion.", "In our tests on crystals of molecules, so narrow a gap in r²SCAN+rVV10 was typically 40 to 50% narrower than HSE06's."]}, "run_times": {"this_property": ["Our DFT code, r²SCAN+rVV10 single point with density of states (52 atoms, 5×5×5 k-mesh, 10×10×10 k-mesh for the density of states): 6.3 min on 16 vCPUs (Intel Xeon)."]}}